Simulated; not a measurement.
{"formula": "Mg3Ni2Ga3", "space_group": "Cmcm", "property": "electric field gradients and quadrupole couplings", "method": {"name": "r²SCAN", "program": "our DFT code", "known_error": "In our tests on 74 crystals, 83 quadrupole couplings of various elements lay typically 10% from the measured ones, and within 25% four times in five, though small ones can be far off."}, "notes": ["The gradients are for atoms at rest. Vzz is the tensor's principal value of largest size. A coupling is the size of eQVzz/h, for the isotope's tabulated quadrupole moment Q (Stone, IAEA, INDC(NDS)-0833, 2021). A site's number counts its element's sites in the structure's order.", "The gradient at Ni is less sure than the known error says. In our repeats of gradients over 0.3 × 10²¹ V/m² that passed our other checks, our DFT code's and VASP's sizes differed by over a quarter at 17 of 48 sites of Ni and 12 of 44 of Ir, against 4% of all others."], "caution": "Some of these results are doubtful; see the notes after them.", "values": {"sites": {"Mg1": {"Vzz_1e21_V_per_m2": -0.61, "asymmetry": 0.43, "isotope": "25Mg", "quadrupole_coupling_size_MHz": 2.95, "highest_NQR_line_MHz": 0.855}, "Mg2": {"Vzz_1e21_V_per_m2": -0.88, "asymmetry": 0.75, "isotope": "25Mg", "quadrupole_coupling_size_MHz": 4.21, "highest_NQR_line_MHz": 1.16}, "Ni": {"Vzz_1e21_V_per_m2": 1.01, "asymmetry": 0.92, "isotope": "61Ni", "quadrupole_coupling_size_MHz": 3.94, "highest_NQR_line_MHz": 2.23}, "Ga1": {"Vzz_1e21_V_per_m2": 5.71, "asymmetry": 0.95, "Vzz_axis": "along a", "isotope": "69Ga", "quadrupole_coupling_size_MHz": 23.6, "highest_NQR_line_MHz": 13.5}, "Ga2": {"Vzz_1e21_V_per_m2": -6.32, "asymmetry": 0.48, "Vzz_axis": "along a", "isotope": "69Ga", "quadrupole_coupling_size_MHz": 26.1, "highest_NQR_line_MHz": 13.6}}}, "structure": {"cell": {"a": 4.087, "b": 9.594, "c": 13.312}, "sites": [["Mg", "4c", 0, 0.1395, 0.25], ["Mg", "8f", 0, 0.4247, 0.1104], ["Ni", "8f", 0, 0.2887, 0.602], ["Ga", "4c", 0, 0.8437, 0.25], ["Ga", "8f", 0, 0.1292, 0.0389]], "relaxed_in": "r²SCAN", "starting_structure": "a calculated one from the Alexandria database"}, "ground_state": {"method": "r²SCAN", "program": "our DFT code", "energy_above_hull_meV_per_atom": 55, "magnetic_order": "none"}, "notes_on_the_results": {"notes": ["By Löwdin's projections, Ga1's p orbital along the axis of Vzz holds 1.07 electrons, and the two across it 1.06 each on average; Ga2's p orbital along the axis of Vzz holds 1.03 electrons, and the two across it 0.91 each on average. These counts move charge from anions to cations, so they compare only between sites with like neighbours, and to about 0.03 electron. In our tests an imbalance of under 0.2 electron followed the gradient poorly.", "At Mg1, Mg2 and Ni, a coarser mesh of k-points may change the gradient by up to a quarter, or by 0.04 × 10²¹ V/m² where it is small.", "Where the asymmetry is near 1, Vzz's sign and axis say little."]}, "run_times": {"this_property": ["Our DFT code, r²SCAN single point with electric field gradients, 2 runs (16 atoms): 10 s (384 k-points) and 43 s (768 k-points) on 16 vCPUs.", "Our DFT code, r²SCAN single point (16 atoms, 384 k-points): 27 s on 16 vCPUs (Intel Xeon).", "Together these used 21 vCPU-minutes."]}}